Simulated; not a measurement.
{"formula": "C14H10N4O6S", "space_group": "P-1", "property": "spin–orbit splittings at the band edges", "method": {"name": "r²SCAN with spin–orbit coupling", "program": "dft", "known_error": "In our tests on 11 semiconductors with no atom heavier than tellurium, r²SCAN's split-off energies were typically 5% under the measured ones (in Carrier and Wei, arXiv:cond-mat/0403409), while its gaps are usually too narrow, and its spin splittings have had only one test against measurement (Sakano et al., arXiv:1205.3005)."}, "notes": ["The bands, and so the gap, were made self-consistent with spin–orbit coupling, with no atom moved.", "The crystal has an inversion, which with time reversal keeps every level twofold, so no band's spins are split.", "Coordinates of k are in the reciprocal axes of the conventional cell."], "caution": "The crystal's structure or ground state is in some doubt; see the notes after the results.", "values": {"r²SCAN_gap_without_the_coupling_eV": 1.73, "r²SCAN_gap_with_the_coupling_eV": 1.73, "valence_top_at": "near k = (−0.25, 0.33, 0.25)", "conduction_bottom_at": "zone-boundary point k = (0, 0.5, 0.5)", "valence_spin_splitting_meV": 0, "valence_spin_splitting_coefficient_α_eV_Å": 0, "conduction_spin_splitting_meV": 0, "conduction_spin_splitting_coefficient_α_eV_Å": 0}, "structure": {"cell": {"a": 6.897, "b": 9.451, "c": 11.571, "alpha": 72.46, "beta": 83.69, "gamma": 83.03}, "sites": [["C", "2i", 0.0261, 0.1876, 0.4885], ["C", "2i", 0.0882, 0.1919, 0.6867], ["C", "2i", 0.1084, 0.7285, 0.2901], ["C", "2i", 0.167, 0.7511, 0.4965], ["C", "2i", 0.15, 0.1563, 0.5817], ["C", "2i", 0.1822, 0.5792, 0.1291], ["C", "2i", 0.2019, 0.4727, 0.0679], ["C", "2i", 0.2333, 0.7154, 0.3926], ["C", "2i", 0.2186, 0.9618, 0.1432], ["C", "2i", 0.235, 0.7296, 0.0865], ["C", "2i", 0.2751, 0.4831, 0.9481], ["C", "2i", 0.309, 0.8016, 0.9674], ["C", "2i", 0.3436, 0.604, 0.8595], ["C", "2i", 0.3568, 0.7463, 0.8695], ["H", "2i", 0.0969, 1.0262, 0.0917], ["H", "2i", 0.1517, 0.3654, 0.1206], ["H", "2i", 0.2171, 0.9892, 0.228], ["H", "2i", 0.2657, 0.7311, 0.5672], ["H", "2i", 0.2971, 0.1051, 0.5715], ["H", "2i", 0.2754, 0.3822, 0.9215], ["H", "2i", 0.3316, 0.9178, 0.9497], ["H", "2i", 0.3566, 0.9913, 0.0916], ["H", "2i", 0.392, 0.5868, 0.772], ["H", "2i", 0.4135, 0.8267, 0.788], ["O", "2i", -0.0136, 0.1934, 0.2935], ["O", "2i", 0.1771, 0.1893, 0.8727], ["O", "2i", 0.2704, 0.1088, 0.3652], ["O", "2i", 0.3856, 0.0891, 0.7591], ["O", "2i", 0.492, 0.6078, 0.2968], ["O", "2i", 0.4607, 0.3489, 0.5354], ["N", "2i", 0.0982, 0.1611, 0.3768], ["N", "2i", 0.2031, 0.8031, 0.1699], ["N", "2i", 0.2244, 0.1555, 0.777], ["N", "2i", 0.4337, 0.6543, 0.3845], ["S", "2i", 0.0784, 0.5387, 0.2764]], "relaxed_in": "r²SCAN+rVV10", "starting_structure": "a measured one from the Crystallography Open Database"}, "ground_state": {"method": "r²SCAN+rVV10", "program": "dft", "energy_above_hull_meV_per_atom": 536, "magnetic_order": "none"}, "notes_on_the_results": {"notes": ["Without the coupling, neither edge is a threefold level that lies clear of the other bands, so no split-off energy is given.", "The remaining notes are on the crystal's structure and ground state.", "Its volume ends 6% smaller than in the measured structure from which it began. The calculation leaves out thermal and zero-point expansion.", "In our tests on crystals of molecules, so narrow a gap in r²SCAN+rVV10 was typically 25 to 40% narrower than HSE06's, which may itself be too narrow."]}, "run_times": {"this_property": ["r²SCAN single point, 2 runs (70 atoms): 12 s (18 k-points) and 34 s (60 k-points) on 16 vCPUs.", "r²SCAN single point with band energies, 3 runs (70 atoms, 18 k-points): from 12 s (bands at 15 k-points) to 29 s (bands at 95 k-points) on 16 vCPUs (AMD EPYC), summing to 67 s.", "r²SCAN+SOC single point with band energies (70 atoms, 18 k-points, with a search for the band edges over many further k-points): 56 s on 16 vCPUs (Intel Xeon).", "Together these used 45 vCPU-minutes."]}}